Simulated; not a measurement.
{"formula": "Mg3P2", "space_group": "Ia-3", "property": "point defect", "of": {"defect": "N on P's site", "site": ["P", "8a", 0, 0, 0]}, "method": {"name": "DD-RSH-CAM supercell at one k-point, with the atoms held where r²SCAN left them after a search in PBEsol, and corrected for its size", "program": "VASP 6.6.1, with our DFT code for the band gap and the permittivities, and pydefect 0.10.1 for the correction"}, "notes": ["An electron that might trap itself beside it wasn't sought.", "The remaining notes are on the crystal's structure and ground state.", "The gap in r²SCAN is typically 20 to 30% too narrow, by our tests."], "caution": "Some of these results are doubtful; see the notes after them.", "structure": {"cell": {"a": 12.011}, "sites": [["Mg", "48e", 0.1038, 0.1362, 0.6299], ["P", "8a", 0, 0, 0], ["P", "24d", 0.2737, 0, 0.25]], "relaxed_in": "r²SCAN", "starting_structure": "a measured one from the Crystallography Open Database"}, "values": {"stable_charges": null, "transition_levels": null}, "ground_state": {"method": "r²SCAN", "program": "our DFT code", "energy_above_hull_meV_per_atom": 0, "magnetic_order": "none"}, "notes_on_the_results": {"notes": ["Charges from +2 to −2 were calculated, in a supercell of 80 atoms whose images lie 12.0 Å apart. There, at one mean-value k-point, away from Γ, VASP relaxed 17 defect structures with PBEsol, and then, with r²SCAN, the best at each charge that the defect held. A relaxation stops, often at its first step in the second functional, once it is predicted to gain under 4 meV more in the first or 8 meV in the second, and that gain is counted. One that runs out of steps may have up to 50 meV left. The size correction (after Kumagai and Oba) uses a static permittivity of 11.0. Of two sites it is on the one that is lowest at a charge of 0, by 0.05 eV in PBEsol. Its other charges were started only there, and on another site its levels may differ.", "VASP then ran DD-RSH-CAM on three of the defect's structures and on the perfect cell, with the atoms held. Those are the states that were stable in r²SCAN or might become so, and the hybrid hasn't tested any other charge. The valence-band top is the perfect cell's highest level, moved by r²SCAN's step from its k-point to the true top, and the gap of 2.6 eV is DD-RSH-CAM's by our DFT code. DD-RSH-CAM's share of exact exchange falls from 100% at short range to 16% at long range, which is the inverse of the crystal's electronic permittivity, and is half way between at 0.4 Å.", "Its levels in DD-RSH-CAM aren't settled, since at a charge of +1 a carrier has a wide orbital, which in so small a cell gains up to 0.2 eV too much by exchange with itself.", "Counting from the valence-band top, the study from r²SCAN's energies, in HSE06's gap of 2.2 eV, has (+1/0) at 0.06 eV. That puts (+1/0) 2.18 eV below HSE06's conduction-band bottom. That study's energy at a charge of +1 isn't plain r²SCAN's, whose self-interaction tends to spread a carrier. The trapped hole's energy is taken from its orbital, as calculated in the same structure without that carrier.", "These further numbers aren't settled. By DD-RSH-CAM's own states, at +2, +1 and 0, (+1/0) lies 0.09 eV above the valence-band top. The energy of so spread a hole depends on the cell. At its one k-point, the perfect crystal's highest filled level lies 0.06 eV below the valence-band top, and the hole gains up to 0.23 eV by exchange with itself."], "on_the_method": {"known_error": "This sort of defect wasn't checked systematically, but donors' levels deeper than 0.1 eV were 0.4 eV from measured ones on average, and anion vacancies' 0.2 eV."}}, "run_times": {"this_property": ["Our DFT code, r²SCAN DFPT permittivity and Born charges with their ground state (40 atoms, 3×3×3 k-mesh, further k-points of its own for the field's response): 58 s on 16 vCPUs (AMD EPYC).", "Our DFT code, RPA@r²SCAN dielectric matrix at one q-point with its ground state (40 atoms, 1 k-point, 3,614 empty bands, 100 eV screening cutoff): 4.2 min on 16 vCPUs (AMD EPYC).", "Our DFT code, DD-RSH-CAM single point (40 atoms, 3×3×3 k-mesh): 1.9 min on 32 vCPUs (AMD EPYC).", "Our DFT code, r²SCAN single point (40 atoms, 3×3×3 k-mesh): 14 s on 4 vCPUs (AMD EPYC).", "Our DFT code, HSE06 single point (40 atoms, 3×3×3 k-mesh): 93 s on 32 vCPUs (AMD EPYC).", "Our DFT code, r²SCAN single point with band energies (40 atoms, 3×3×3 k-mesh, bands at 4 k-points): 8 s on 16 vCPUs (AMD EPYC).", "Our DFT code, r²SCAN DFPT Γ-point phonons, permittivity and Born charges with their ground state (40 atoms, 3×3×3 k-mesh, further k-points of its own for the field's response): 2.4 min on 16 vCPUs (AMD EPYC).", "pydefect, finite-size charge corrections, 18 runs: 2 to 4 s each on 4 vCPUs (AMD EPYC), summing to 48 s.", "Its runs, timed or not, include those on the perfect crystal, and the semilocal search for the defect's structures."]}}